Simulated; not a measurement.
{"formula": "KSr2NpCl8", "space_group": "P2/m", "property": "orbital make-up of the electronic states", "method": {"name": "r²SCAN+U (U = 1 eV on Np), with Löwdin's projections of the states", "program": "dft", "known_error": "We haven't tested it with a U on an f shell, and without a U another choice of orbitals often changes a share by 10 to 60% of itself, and typically moves a centre by 0.1 eV, or by 0.3 for an early metal's d and 0.7 for a metal's p."}, "notes": ["The DFT code projects the states on free atoms' orbitals, made orthogonal by Löwdin's method, and our own script averages over energy, so counts and shares are approximate.", "A shell's centre is the mean energy of the middle 80% of its filled states, over all its element's atoms, and its marks are the means around their 10% and 90% points. Its count includes its share of the bonds, so a formally empty shell has one too.", "Energies are from the valence-band top, and states are counted down to −12 eV, or −17 for K 3p, Np 6d and Cl 3p. A shell may have gaps between its marks, so its centre is a mean and needn't be a level. Weight in a distant band can pull a mark far out, and the centre too.", "The U lowers the filled states of the shell that it acts on and raises the empty ones, so these figures depend on its size.", "In reality the 5f states of Np are much changed by spin–orbit coupling and by correlation, which are left out, so their figures are only a rough guide.", "The shares of the highest filled and the lowest empty state are means over any states that are degenerate with them. Those within 0.3 eV can differ, since a flatter band nearby can outweigh that state.", "The rest of the states lies in shells that aren't named, such as most elements' outer s, or in no orbital, as between the atoms. Most metals' empty p shells aren't projected on, so their neighbours' counts and shares take in part of that weight.", "The empty d shell of Sr is projected on for the shares, and not for the counts.", "The d shells of Sr and Np are wide enough to take in part of the neighbours' states, so their weight in the filled states can be too high.", "The remaining notes are on the crystal's structure and ground state.", "The ground state's moments on neptunium are the spins alone, without the orbital moments that spin–orbit coupling brings. The real moments on neptunium, and their order, may be quite different, or they may vanish.", "With spin–orbit coupling a gap in r²SCAN+U is usually too narrow, so it needn't be nearer the real one than the gap without.", "r²SCAN+U can choose the wrong magnetic order, or give one to a crystal that really has none."], "caution": "The crystal's structure or ground state is in some doubt; see the notes after the results.", "values": {"filled_shells": {"K 3p": {"electrons_per_atom": 6.0, "centre_eV": -12.65, "lower_mark_eV": -12.7, "upper_mark_eV": -12.6}, "Np 6d": {"electrons_per_atom": 1.6, "centre_eV": null, "lower_mark_eV": null, "upper_mark_eV": -3.0}, "Np 5f": {"electrons_per_atom": 4.2, "centre_eV": -0.28, "lower_mark_eV": -1.9, "upper_mark_eV": 0.0}, "Cl 3p": {"electrons_per_atom": 5.6, "centre_eV": -2.89, "lower_mark_eV": -3.8, "upper_mark_eV": -2.1}}, "shares_within_0.3_eV_of_the_valence_band_top_percent": {"Np 5f": 91, "Cl 3p": 8, "the rest": 1}, "shares_within_0.3_eV_of_the_conduction_band_bottom_percent": {"Np 5f": 95, "Cl 3p": 2, "Sr 4d": 1, "the rest": 2}, "shares_of_the_highest_filled_state_percent": {"Np 5f": 87, "Cl 3p": 12, "the rest": 1}, "shares_of_the_lowest_empty_state_percent": {"Np 5f": 97, "Sr 4d": 2, "Cl 3p": 1, "the rest": 1}, "other_spins_edge_below_the_valence_band_top_eV": 1.85, "other_spins_edge_above_the_conduction_band_bottom_eV": 0.79, "top_and_bottom_have_opposite_spins": false}, "structure": {"cell": {"a": 6.656, "b": 8.996, "c": 6.652, "beta": 90.24}, "sites": [["K", "1a", 0, 0, 0], ["Sr", "2l", 0.5, 0.2455, 0.5], ["Np", "1b", 0, 0.5, 0], ["Cl", "2m", 0.2681, 0, 0.3635], ["Cl", "2n", 0.2591, 0.5, 0.3354], ["Cl", "4o", 0.2405, 0.2796, 0.8476]], "relaxed_in": "r²SCAN+U (U = 1 eV on Np)", "starting_structure": "a calculated one from the Alexandria database"}, "ground_state": {"method": "r²SCAN+U", "program": "dft", "energy_above_hull_meV_per_atom": 69, "magnetic_order": "ferromagnetic", "kind_of_order_is_decided_in_this_method": false}, "notes_on_the_results": {"notes": ["Part of Np 6d lies far down, among the s bands, which pull its lower mark down to −15.2 eV, and can pull its centre too, which comes out at −5.53 eV, so neither is given as a value.", "The highest energy at which K 3p holds most of the states is −12.56 eV, and the next band begins 8.05 eV above that.", "The remaining notes are on the crystal's structure and ground state.", "The magnetic order is undecided, since the lowest states are too close to rank with confidence.", "The electrons with a U may settle in several states, and this is the lowest that a search found in this cell."]}, "run_times": {"this_property": ["r²SCAN+U single point with density of states, 2 runs (12 atoms, 48 k-points, 567-point k-mesh for the density of states, spin-polarised): 87 s to 1.8 min each on 16 vCPUs (Intel Xeon).", "Of these, the runs added for the analysis of the shells (methods run: r²SCAN+U) used 29 vCPU-minutes.", "Of these, the runs added for the analysis of the band edges (methods run: r²SCAN+U) used 23 vCPU-minutes.", "A calculation may also rest on runs that weren't added for it."]}}